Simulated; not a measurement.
{"formula": "CeHf3O8", "space_group": "P1", "property": "point defect", "of": {"defect": "Hf vacancy", "site": ["Hf", "1a", 0.4815, 0.5132, 0.9538]}, "method": {"name": "r²SCAN supercell at one k-point, searched from several starting structures in PBEsol, corrected for its size, and set against HSE06's band edges", "program": "VASP 6.6.1, with our DFT code for the band edges and the permittivity, and pydefect 0.10.1 for the correction", "known_error": "This sort of defect wasn't checked systematically, but donors' levels deeper than 0.1 eV were 0.4 eV from measured ones on average, and anion vacancies' 0.6 eV; formation energies were 0.5 eV off for Schottky and Frenkel pairs, nearly all in halides, and a like calculation of neutral oxygen vacancies was 0.8 eV off."}, "notes": ["At a charge of −2 or above, the vacancy's holes can bond the anions around it in many ways. So further starting structures brought those anions together, or moved one towards the empty site. The most promising new structures, if any, were also relaxed in r²SCAN, and count where it finds them clearly lower. A still lower one isn't ruled out. Much of the conduction-band bottom lies on Ce, whose 4f levels r²SCAN misplaces, so the defect's levels are less sure than usual.", "The remaining notes are on the crystal's structure and ground state.", "The gap in r²SCAN is typically 20 to 30% too narrow, by our tests.", "With spin–orbit coupling a gap in r²SCAN is usually too narrow, so it needn't be nearer the real one than the gap without."], "caution": "Some of these results are doubtful; see the notes after them.", "values": {"host_band_gap_eV": 3.66, "stable_charges": null, "transition_levels": [{"charges": "+4/+2", "above_valence_band_eV": null, "below_conduction_band_eV": null}, {"charges": "+2/+1", "above_valence_band_eV": null, "below_conduction_band_eV": null}, {"charges": "+1/0", "above_valence_band_eV": 1.3, "below_conduction_band_eV": 2.36}, {"charges": "0/-1", "above_valence_band_eV": 1.54, "below_conduction_band_eV": 2.12}, {"charges": "-1/-2", "above_valence_band_eV": 1.6, "below_conduction_band_eV": 2.05}, {"charges": "-2/-4", "above_valence_band_eV": 1.64, "below_conduction_band_eV": 2.02}], "formation_energy_with_fermi_level_at_valence_band_top_eV": {"+4": 2.44, "+3": 4.11, "+2": null, "+1": 4.79, "0": 6.08, "-1": 7.62, "-2": 9.23, "-3": 10.98, "-4": 12.49}, "formation_energy_with_fermi_level_in_mid_gap_eV": 5.18, "growth_for_these_energies": {"favours_the_defect": "most", "chemical_potentials_from_elements_at_0_K_eV": {"Hf": -9.21}, "in_equilibrium_with": ["the phases into which the crystal would decompose, in its place", "O₂ gas at 1000 K and 1 bar", "solid HfO₂ from the Materials Project"]}, "opposite_growth": {"chemical_potentials_from_elements_at_0_K_eV": {"Hf": -5.14}, "in_equilibrium_with": ["the phases into which the crystal would decompose, in its place", "solid CeO₂ from the Materials Project", "solid HfO₂ from the Materials Project", "solid Ce₂Hf₂O₇ (structure by analogy)"], "adds_to_formation_energy_eV": 4.06}, "unpaired_electrons": {"+4": 0, "+2": 0, "+1": 1, "0": 0, "-1": 1, "-2": 0, "-4": 0}, "capture_of_a_carrier": {"charge_before": -2, "captures": "electron", "zero_phonon_line_eV": 1.91, "relaxation_energy_eV": null, "mean_phonon_energy_meV": null, "huang_rhys_factor": null, "classical_barrier_to_nonradiative_capture_eV": null, "emission_peak_if_radiative_eV": null, "emission_width_at_300_K_eV": null}}, "structure": {"cell": {"a": 5.154, "b": 5.175, "c": 5.311, "alpha": 91.42, "beta": 90.39, "gamma": 91.58}, "sites": [["Ce", "1a", 0, 0, 0], ["Hf", "1a", 0.0246, 0.5139, 0.4563], ["Hf", "1a", 0.4815, 0.5132, 0.9538], ["Hf", "1a", 0.4838, 0.0194, 0.513], ["O", "1a", 0.2192, 0.2694, 0.705], ["O", "1a", 0.244, 0.7559, 0.74], ["O", "1a", 0.2951, 0.7592, 0.2535], ["O", "1a", 0.2996, 0.2706, 0.2233], ["O", "1a", 0.6626, 0.1782, 0.8456], ["O", "1a", 0.7218, 0.6904, 0.6495], ["O", "1a", 0.8116, 0.6293, 0.1434], ["O", "1a", 0.8166, 0.1615, 0.365]], "relaxed_in": "r²SCAN", "starting_structure": "an ordered model of a disordered alloy, made by putting other elements into a structure from the Materials Project or the Crystallography Open Database and relaxing it with the learned potential PET-OMat"}, "ground_state": {"method": "r²SCAN", "program": "our DFT code", "energy_above_hull_meV_per_atom": 56, "magnetic_order": "none"}, "notes_on_the_results": {"notes": ["Charges from +4 to −4 were calculated, in a supercell of 96 atoms whose images lie 10.6 Å apart. There, at one mean-value k-point, away from Γ, VASP relaxed 99 defect structures with PBEsol, and then, with r²SCAN, the best at each charge that the defect held. A relaxation stops, often at its first step in the second functional, once it is predicted to gain under 4 meV more in the first or 8 meV in the second, and that gain is counted. One that runs out of steps may have up to 50 meV left. The size correction (after Kumagai and Oba) uses a static permittivity of 25 to 32 by axis. Of three sites it is on the one that is lowest at a charge of −4, by 0.09 and 0.09 eV in PBEsol. Its other charges were started only there, and on another site its levels may differ.", "Aligned by the mean electrostatic potential, HSE06's valence-band top lies 0.66 eV below r²SCAN's, and its conduction-band bottom 0.85 eV above r²SCAN's, whose gap is 2.15 eV with the supercell's settings. These values leave out spin–orbit coupling, which narrows the ground state's gap by 0.12 eV. Unless it is said below, a deep level stays put while those edges move, so its depth changes by that edge's shift.", "The level (−2/−4) takes more than one electron at once (negative U), and there the charge −3 lies 0.12 eV higher.", "At a charge of −4, its 7 nearest O (at first 2.04 to 2.25 Å away) move by 0.1 to 0.6 Å outwards. At a charge of −2, one O atom nearby moves 1.0 Å, and then has 1 O at 1.47 Å, while one other O atom moves 0.7 Å. At a charge of −1, with one unpaired electron and 85% of the atoms' spin on two O, its 7 nearest O (at first 2.04 to 2.25 Å away) move by up to 0.4 Å outwards and 0.2 Å inwards, and two O have formed a bond of 1.34 Å. At a charge of 0, one O atom nearby moves 2.1 Å, into the empty site, and then has 2 O at 1.46 Å. At a charge of +1, with one unpaired electron and 83% of the atoms' spin on three O, one O atom nearby moves 2.1 Å, into the empty site, and then has 2 O at 1.35 Å.", "These energies put the crystal 56 meV per atom above its competing phases of other formulas, so it is taken as level with them, which narrows the chemical potentials' range or fixes them.", "At a charge of −2 the defect can capture an electron from the conduction-band bottom, which frees 1.91 eV. The energy that the atoms then give to phonons is uncertain, since before they move the captured carrier may lie partly in a band, so it isn't given, and nor is what follows from it. Any error in HSE06's gap passes into these energies. This capture is at the level (−2/−3), 1.75 eV above the valence-band top and 1.91 eV below the conduction-band bottom. That isn't among the levels above, since the state at a charge of −3 misses being stable by 0.12 eV where it comes nearest. In that state, with one unpaired electron and 81% of the atoms' spin on two O, one O atom nearby moves 1.0 Å away from the site, and then has 2 Hf at 2.10 to 2.51 Å, 1 Ce at 2.20 Å and 2 O at 2.24 to 2.50 Å. The electron is taken from its band's edge, though by this method it first traps itself in this crystal, by 0.61 eV, which would lower the zero-phonon line by as much.", "Where this defect's charge is +4, +3, +2 or +1, an atom has left its site, or a carrier lies some way off, so the defect has no clear centre. The size correction's point charge is then put at whichever of several places, among the defect's parts, makes the correction largest. One point charge describes so extended a defect only roughly, so those energies and their levels are less sure.", "The closed shell at a charge of +2 came out unstable beside a stable open one, from whose structure it wasn't started. So a lower form or spin of it may have been missed, and its energy and levels aren't settled.", "These numbers aren't settled, and are only for information. The charges that came out stable are +4, +1, 0, −1, −2 and −4. With the Fermi level at the valence-band top, the formation energy came out at 4.32 eV at a charge of +2. Counted from the valence-band top, the runs put the level (+4/+1) at 0.78 eV.", "O₂ is taken as no richer than at 1000 K and 1 bar, and all else is at 0 K. With the Fermi level less than 0.53 eV below the conduction-band bottom its energy is below zero, so it would form until it had pushed the Fermi level back. No growth is in equilibrium with so unstable a crystal. Its own atoms' chemical potentials are on average 0.06 eV higher than those that are used, and one element's may be many times that, which would shift the formation energies, but not the levels.", "The size correction reaches 1.7 eV, so the energy at a charge of −4 is less sure. The charge −1 is stable by only 0.03 eV, which is within this method's error, so it may not be stable at all. Its structure at a charge of +4 and +2 isn't described here, and may differ by bonds that are broken or made. Only the nearest neighbours are listed, so longer bonds may be left out. HSE06 often makes so wide a gap too narrow, by a few tenths of an eV or, in the widest, by over 2 eV, so levels may lie further from one edge or both than is given, and one just inside the true gap may be missed. The edges' error also passes into the formation energies of charged states, and of those with a shallow or localised carrier."]}, "run_times": {"this_property": ["Our DFT code, r²SCAN single point (12 atoms, 72 k-points): 21 s on 4 vCPUs (AMD EPYC).", "Our DFT code, HSE06 single point with band energies (12 atoms, 72 k-points, bands at 3 k-points): 1.7 min on 16 vCPUs (AMD EPYC).", "Our DFT code, r²SCAN single point with band energies (12 atoms, 128 k-points, bands at 4 k-points): 43 s on 4 vCPUs (AMD EPYC).", "Our DFT code, r²SCAN DFPT Γ-point phonons, permittivity and Born charges with their ground state (12 atoms, 108 k-points, 144-point k-mesh for the field's response in a reduced basis): 17 min on 16 vCPUs (AMD EPYC).", "pydefect, finite-size charge corrections, 103 runs: 2 to 6 s each on 4 vCPUs, summing to 4.7 min.", "Its runs, timed or not, include those on the perfect crystal, and any on an element, but not those behind its hull of competing phases."]}}